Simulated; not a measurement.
{"fragment": "CH3CHCHC", "formula": "C4H5", "face": "Mo₃Si(110)", "about": "Part of a network of reactions for the thermal atomic layer deposition of Mo3Si on itself. The slab was cut from the crystal at rev-vdW-DF2's lattice (a = 4.891 Å), and is 6.7 Å thick, with its lowest 44% of atoms held and Si outermost. In rev-vdW-DF2 it had the lowest surface energy of 15 endings of 5 low-index faces that aren't polar, each in its smallest cell, at chemical potentials midway between those of the film's equilibria with its two neighbouring solids. In rev-vdW-DF2's tests of this slab with Cl, CO and an adatom, a finer k-mesh than the energies' moved an energy of adsorption by up to 0.008 eV (0.5%), a wider cell (where the site was the same) by 0.005 eV (0.3%), and more held layers by 0.05 eV (3.1%), where the percentages are of those energies' mean size.", "method": "Plane-wave PAW DFT. rev-vdW-DF2 made the structures and vibrations, from starts that learned potentials proposed, and r²SCAN+rVV10, optB88-vdW and RPBE are single points on those structures. optB88-vdW is close kin to rev-vdW-DF2, so their agreement shows little, and RPBE has no dispersion, so it binds large fragments too weakly. A star marks what is adsorbed. Each fragment is alone in its cell on a clean face, where a film that grows is crowded and rough. Energies are electronic, with no zero-point energy unless they say so. The slab is Mo48Si24, with its lowest 32 atoms held, in a cell of 1.35 nm² by 25 Å, with a dipole correction. Its k-mesh is 2×2 shifted for structures and 3×3 shifted for energies, which are extrapolated from a Gaussian smearing of 0.2 eV. Each energy had a search for lower electronic states. rev-vdW-DF2's also tested for a magnet, and the other methods have spin only where it found one. Free molecules and solids were relaxed in rev-vdW-DF2 too, in cells and meshes of their own, and each method has one cutoff for them and the slab. Atoms count as bonded within 1.22 times the sum of their covalent radii plus 0.1 Å, and hollows of different stacking aren't told apart. Wavenumbers are with the slab held still, so by the reduced mass the stretch of a bond to one of its atoms is too low, by up to about half where that atom is much the lighter.", "search": "The learned potential PET-MAD relaxed 112 starts, which were made by docking it at random sites. It then tried 64 changes to the lowest. Another learned potential relaxed 144 more starts. DFT relaxed 5 of the proposed structures.", "known_errors": ["Against 9 binding energies of H, O and small molecules on Ru, Rh and Ir, derived from measurements, the mean absolute error was 0.33 eV (29% of the mean size) in rev-vdW-DF2, 0.49 (43%) in r²SCAN+rVV10, 0.33 (29%) in optB88-vdW and 0.29 (25%) in RPBE. In rev-vdW-DF2, all of them were too strong. RPBE's error is mostly that of NH₃ and two alkanes, which it binds too weakly or not at all. In rev-vdW-DF2, 7 differences between them of over 0.2 eV (0.61 on average) were 25% off, and 100% had the right sign. So rev-vdW-DF2 missed our pass mark (0.2 eV and 25%, with differences under 50% off and 85% right in sign). Trends between faces are barely tested. No measured case had a halogen, a precursor or a large ligand, or was on Mo or a compound.", "A random 75 early fragments were searched again, about three times as hard and from another seed. In rev-vdW-DF2 that found a state over 0.1 eV lower (3% of a mean formation energy) in 6 of them, by at most 0.8 eV. The larger ones among them had had about 50 to 65 starts on PET-MAD, where later ones have 112."], "first_starts_that_became_something_else_on_PET-MAD": {"cyclo[CCH(CH3)CH]*": 1}, "formation_energy_eV": {"reaction": "4 CH4(g) → CH3CHCHC* + 5.5 H2(g)", "rev-vdW-DF2": 3.46, "r²SCAN+rVV10": 3.97, "optB88-vdW": 3.47, "RPBE": 4.75, "range": "1.29 eV, 33% of their mean size (0.51 eV without RPBE)", "signs": "agree"}, "in_rev-vdW-DF2": {"bonded": "C to 2 Mo and 1 Si; C to 1 Mo; C to 1 Si", "bonds_to_the_slab_Å": {"C1–Si(s)": [1.85], "C1–Mo(s)": [2.16, 2.25], "C2–Mo(s)": [2.4], "C4–Si(s)": [1.94]}, "own_bonds_Å": {"C1–C2": 1.41, "C2–H3": 1.1, "C2–C4": 1.52, "C4–H5": 1.11, "C4–C6": 1.53, "C6–H7": 1.1, "C6–H8": 1.1, "C6–H9": 1.1}, "bader_charge_e": -1.83, "bader_charges_e": {"C1": -1.19, "C2": -0.14, "H3": 0.04, "C4": -0.56, "H5": -0.0, "C6": 0.03, "H7": 0.0, "H8": -0.0, "H9": -0.0}, "work_function_eV": {"clean": 4.7, "with_it": 4.46}, "d_band_centre_of_the_bonded_atoms_when_clean_eV": -0.28, "largest_move_of_a_slab_atom_Å": 0.19, "poses_and_their_eV_above_it_on_the_structures_mesh": [["C to 2 Mo and 1 Si; C to 1 Mo; C to 1 Si", 0.0], ["C to 2 Mo and 1 Si; C to 1 Mo; C to 1 Si", 0.02], ["C to 2 Mo and 1 Si; C to 1 Mo (×2)", 0.27]], "structure_Å": "C1 0.00 0.00 0.92; C2 -0.87 0.79 1.69; H3 -1.56 0.34 2.41; C4 -0.50 2.26 1.89; H5 -1.38 2.82 2.23; C6 0.66 2.48 2.87; H7 1.55 1.92 2.54; H8 0.93 3.54 2.93; H9 0.39 2.13 3.88; Mo(s) -1.68 0.40 -0.53; Mo(s) 1.41 0.62 -0.59; Si(s) -0.05 -1.64 0.06; Si(s) -0.09 2.75 0.06"}, "run_times": ["a search for a fragment's poses with the learned potential PET-MAD (81 atoms): 477 s on 16 vCPUs (Intel Xeon).", "relaxations with a learned potential, and not DFT (81 atoms): 15 s on one shared H100.", "rev-vdW-DF2 relaxation of a slab, 6 runs (72 to 81 atoms): 31 to 218 s each on 16 vCPUs (AMD EPYC, Intel Xeon).", "rev-vdW-DF2 single point on a slab, with a search for lower electronic states, 3 runs (72 to 81 atoms): 15 to 263 s each on 16 vCPUs (AMD EPYC).", "r²SCAN+rVV10 single point on a slab, with a search for lower electronic states, 2 runs (72 to 81 atoms): 108 to 157 s each on 16 vCPUs (AMD EPYC).", "optB88-vdW single point on a slab, with a search for lower electronic states, 2 runs (72 to 81 atoms): 43 to 72 s each on 16 vCPUs (AMD EPYC, Intel Xeon).", "RPBE single point on a slab, with a search for lower electronic states, 2 runs (72 to 81 atoms): 35 to 44 s each on 16 vCPUs (AMD EPYC).", "rev-vdW-DF2 force constants of an adsorbate by finite differences in the DFT code, 2 runs (81 atoms): 441 to 852 s each on 16 vCPUs (AMD EPYC)."]}